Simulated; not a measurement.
{"formula": "HfCu2Zn", "space_group": "P6_3/mmc", "property": "electric field gradients and quadrupole couplings", "method": {"name": "r²SCAN", "program": "dft", "known_error": "In our tests on 74 crystals, 83 quadrupole couplings of various elements lay typically 10% from the measured ones, and within 25% four times in five, though small ones can be far off."}, "notes": ["The gradients are for atoms at rest. Vzz is the tensor's principal value of largest size. A coupling is the size of eQVzz/h, for the isotope's tabulated quadrupole moment Q (Stone, IAEA, INDC(NDS)-0833, 2021).", "Spin–orbit coupling is left out, which can move the gradients at and beside Hf. In our tests it moved some heavy elements' by next to nothing, and Bi's in Bi₂Se₃ by over half."], "caution": "Some of these results are doubtful; see the notes after them.", "values": {"sites": {"Hf": {"Vzz_1e21_V_per_m2": -10.5, "asymmetry": 0.0, "isotope": "177Hf", "quadrupole_coupling_size_MHz": 859, "highest_NQR_line_MHz": 184}, "Cu": {"Vzz_1e21_V_per_m2": -0.18, "asymmetry": 0.0, "Vzz_axis": "along c (along its bonds to Cu and Hf)", "isotope": "63Cu", "quadrupole_coupling_size_MHz": 0.977, "highest_NQR_line_MHz": 0.489}, "Zn": {"Vzz_1e21_V_per_m2": 8.23, "asymmetry": 0.0, "isotope": "67Zn", "quadrupole_coupling_size_MHz": 24.3, "highest_NQR_line_MHz": 7.28}}}, "structure": {"cell": {"a": 4.165, "c": 7.862}, "sites": [["Hf", "2c", "1/3", "2/3", 0.25], ["Cu", "4f", "1/3", "2/3", 0.5878], ["Zn", "2a", 0, 0, 0]], "relaxed_in": "r²SCAN", "starting_structure": "a calculated one from the Open Quantum Materials Database"}, "ground_state": {"method": "r²SCAN", "program": "dft", "energy_above_hull_meV_per_atom": 9, "magnetic_order": "none"}, "notes_on_the_results": {"notes": ["At Cu, a coarser mesh of k-points changes the gradient by 9%.", "By Löwdin's projections, Cu's d orbitals hold 9.67 electrons, and dxy + dx²−y² − (dxz + dyz)/2 − dz² is +0.03, with z along the axis of Vzz. These counts move charge from anions to cations, so they compare only between sites with like neighbours, and to about 0.03 electron. A positive imbalance makes Vzz more positive, but uneven p orbitals, which aren't counted, often outweigh it.", "At Hf and Zn, a coarser mesh of k-points may change the gradient by up to a quarter, or by 0.04 × 10²¹ V/m² where it is small.", "The remaining notes are on the crystal's structure and ground state.", "The crystal lies 9 meV per atom above another structure of this formula, one from the Materials Project in space group Fm-3m."]}, "run_times": {"this_property": ["r²SCAN single point with electric field gradients (8 atoms, 4,400 k-points): 18 s on 16 vCPUs (AMD EPYC).", "r²SCAN single point with electric field gradients (8 atoms, 1,800 k-points): 52 s on 4 vCPUs (Intel Xeon).", "r²SCAN single point (8 atoms, 1,008 k-points): 44 s on 4 vCPUs (Intel Xeon).", "Together these used 11 vCPU-minutes."]}}